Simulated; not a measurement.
{"formula": "CaMg5In2", "space_group": "Immm", "property": "optical response and colour of a metal", "method": {"name": "r²SCAN", "program": "dft", "known_error": "In our tests on 21 metals, its reflectance near 633 nm missed the measured one by 4 percentage points in the median, but by 19 to 28 in copper, TiN and AuAl₂, and in an earlier test by 38 in VN."}, "notes": ["The spectrum is that of independent particles, without local fields or spin–orbit coupling. The free electrons' damping isn't calculated, but taken as 0.1 eV. The transitions between bands are smeared by 0.1 eV, and their lifetimes, which would smooth peaks and dips, are left out.", "A reflectance is a flat surface's at normal incidence, and the colour is that of its mirror reflection in daylight. They and ε are means over polarisations. The film is free-standing and has that mean ε, and the sunlight is AM1.5G. The sphere is far smaller than the wavelength, and a value for a range is a mean over photon energy.", "The lowest plasmon is taken as the first energy at which ε₁ rises through zero with an ε₂ under 2, or under 5 if that zero is sharp. The strongest peak of energy loss can lie far higher. Over 8 eV ε₁ often grazes zero, so the plasmon can be many eV wide, and another zero could have counted. Its energy hasn't been tested against measurement."], "caution": "The crystal's structure or ground state is in some doubt; see the notes after the results.", "values": {"unscreened_plasma_energy_of_free_electrons_eV": 4.77, "least_unscreened_plasma_energy_over_polarisations_eV": 3.43, "polarisation_of_plasmon_and_onset": "along a", "lowest_plasmon_eV": 11.07, "interband_onset_eV": null, "reflectance_percent": {"450 nm": 73, "550 nm": 75, "633 nm": 71, "650 nm": 70}, "permittivity_at_633_nm": {"ε1": -17, "ε2": 32}, "interband_ε2": {"0.5 eV": 41, "0.75 eV": 31, "1 eV": 41, "1.25 eV": 47, "1.5 eV": 49, "2 eV": 31, "3 eV": 9.3, "5 eV": 1.8}, "plasmonic_quality_−ε1/ε2_at_633_nm": 0.52, "colour_CIELAB": {"L*": 89, "a*": -2, "b*": 1, "C*": 2}, "sunlight_absorbed_by_an_opaque_piece_percent": 28, "daylight_through_a_10_nm_film_percent": 15, "width_of_hyperbolic_range_eV": 0.0, "absorption_of_a_small_sphere_in_water_um2_per_um3": {"400 to 700 nm": 10, "700 to 1350 nm": 3.1}, "mean_interband_ε2_from_800_to_2500_nm": 41}, "structure": {"cell": {"a": 3.641, "b": 9.21, "c": 11.704}, "sites": [["Ca", "2a", 0, 0, 0], ["Mg", "2d", 0.5, 0, 0.5], ["Mg", "8l", 0, 0.2079, 0.3629], ["In", "4j", 0.5, 0, 0.236]], "relaxed_in": "r²SCAN", "starting_structure": "a calculated one from the Alexandria database"}, "ground_state": {"method": "r²SCAN", "program": "dft", "energy_above_hull_meV_per_atom": 29, "magnetic_order": "none"}, "notes_on_the_results": {"notes": ["The free electrons' plasma energy is 4.77 eV (6.3 along a, 3.4 along b and 4.1 along c). The plasmon is given for light polarised along a, where the crystal conducts best. With the transitions between bands, the lowest plasmon lies at 11.07 eV, where that polarisation's ε₁ rises through zero and ε₂, with the free electrons' part, is 0.15.", "Up to 8 eV, the mean ε₂ of the transitions between bands has a local peak of 51 at 1.4 eV. For light polarised along a, the ε₂ of the transitions between bands is already over 1 at 0.3 eV, the lowest energy that is looked at, so no onset is given. A clear window, in which it stays under 1 just above the plasmon, is looked for only where the plasmon lies under 5 eV.", "At 633 nm, depending on the polarisation, it reflects 70% along a, 73% along b and 70% along c, a contrast of 4 points by the unrounded values.", "The absorption of a small sphere of it in water has no strong, clear peak between 0.5 and 5 eV, but rises to 247 μm² per μm³ by 5 eV. The sphere's plasmon needs ε₁ near −3.5 and a small ε₂.", "From 0.63 eV to 1.40 eV, ε₁ is negative for one polarisation and positive for another. But to count as hyperbolic it has to be larger in size than ε₂ in both, and no such range is 0.05 eV wide. Within that stretch it comes nearest at 0.92 eV, where ε is −37 + 33i along a, 28 + 40i along b and 24 + 44i along c.", "The remaining notes are on the crystal's structure and ground state.", "The crystal's relaxation moved far from the starting structure."]}, "run_times": {"this_property": ["r²SCAN single point with independent-particle optics (8 atoms, 288 k-points, 72-point k-mesh for the optics, 105 bands, k·p interpolation between the k-points): 66 s on 4 vCPUs (AMD EPYC)."]}}